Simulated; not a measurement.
{"material": "P6₃/mmc La(0001) on P4/mmm TiAlN₂(001) [rock salt (100)]", "family": "joints between two conductors", "design": {"substrate": "TiAlN2", "film": "La", "fit": 1}, "method": "One abrupt interface between two stoichiometric slabs in vacuum, at 0 K, with the film strained to the substrate. Indices are on the axes of each space group's standard setting. Each crystal was relaxed beforehand in r²SCAN+rVV10 in VASP. The learned potential PET-MAD ranked its faces and endings, and with D3 chose the arrangement, and but for magnetic metals and some other magnets set the film's thinning and inner displacements and each slab's far face, which DFT holds as they are. r²SCAN+rVV10 in our DFT code (PAW, 480 eV, dipole correction) relaxed up to 6 Å on each side of the interface, and the same atoms of each slab alone, for up to three pairs of endings. The values are those of the pair with the highest work of separation less the cost of its two cuts, which is the potential's less what the bare slabs gain in DFT.", "check_against_measurements": {"summary": "The works were compared with published values for 30 pairs. The 6 pairs of solid elements, whose values rest on estimated surface energies, were 0.27 J/m² off (root mean square), but the 24 of a metal on a carbide, nitride or boride, mostly measured as liquid drops and then raised by 28% (the median by which the solid metals' calculated surface energies exceed their liquids' measured surface tensions), were 1.3 J/m² too high on average, and their differences hardly beat predicting none (1.15 against 1.26 J/m²). The work functions of 41 faces, nearly all of elements, were 0.31 eV off, and 0.11 eV too low on average. Works between other compounds, and the distance, are unchecked. About a fifth of the library was added after this comparison: most of its magnets, ordered alloys and semimetals, every crystal of over 24 atoms, and those with Pr, Nd or a noble gas.", "properties": {"work of separation": {"bar": "missed, with an error in a change of 1.18 J/m², against a bar of 0.45 and 1.44 for predicting no change", "least_change_taken_as_resolved": "1.45 J/m²"}, "contact potential": {"bar": "missed, with an error in a change of 0.41 eV, against a bar of 0.30 and 0.82 for predicting no change", "least_change_taken_as_resolved": "0.45 eV"}}}, "warnings": ["Under this face, TiAlN₂'s ordered cell has planes with unlike shares of Al and Ti, where a random alloy's are alike. So its bare levels and the values belong to this ordering and ending, and needn't be the alloy's.", "TiAlN₂ is a small ordered cell, which stands for a crystal whose mixed atoms are usually disordered.", "Nothing tests how far the two crystals would react in time, or whether this interface could be grown. Other faces, endings or oxygen contents can give very different values."], "caution": "Some of these results are doubtful; see the notes after them.", "substrate": {"formula": "TiAlN2", "space_group": "P4/mmm", "lattice_lengths_A": [2.923, 2.923, 4.207], "face": "(001)", "cells_in_the_ending": 1, "outer_planes_before_relaxing": "TiN, AlN at 2.1 Å", "on_the_relaxed_bare_face": "each element's outermost atom lies at a depth of 0.0 Å for N, 0.0 Å for Ti and 2.1 Å for Al", "bare_work_function_eV": 1.65}, "film": {"formula": "La", "space_group": "P6_3/mmc", "lattice_lengths_A": [3.75, 3.75, 11.956], "face": "(0001)", "cells_in_the_ending": 1, "outer_planes_before_relaxing": "La, La at 3.0 Å", "note": "The lattice lengths are the unstrained crystal's, and the bare levels the strained film's.", "bare_work_function_eV": 3.39}, "fit": "11 cells of La(0001) on 16 of TiAlN₂(001), with [1-100] along [120], in 136.7 Å² and 236 atoms; the film is strained by +2.7% and −0.6% in the plane and −1.1% along its normal", "values": {"work_of_separation_J_per_m2": 1.67, "shortest_distance_across_A": 2.8, "contact_potential_eV": 1.73}, "standard_errors": {"work_of_separation_J_per_m2": 0.11, "contact_potential_eV": 0.47, "shortest_distance_across_A": 0.1}, "definitions": {"work_of_separation_J_per_m2": "The energy to part the interface into two relaxed slabs, with the film still strained.", "shortest_distance_across_A": "The shortest distance between an atom of the substrate and one of the film.", "contact_potential_eV": "The film's work function less the substrate's, on the bare faces that join.", "standard_errors": "Rough allowances for tied endings, a field in a slab, charge in r²SCAN's bands or a semimetal's gap on the k-mesh. They aren't statistical, and leave out the method's own error."}, "search": ["the learned potential PET-MAD, with D3's dispersion, relaxed 32 placings of 2 pairs of endings, and has a work of separation of 1.70 J/m² for this one", "TiAlN₂ ends, before relaxing and in one cell of its face, in TiN, AlN at 2.1 Å", "La ends, before relaxing and in one cell of its face, in La, La at 3.0 Å", "TiAlN₂'s indices are on its ordered cell's axes, and its (001) is the (100) face of its parent rock salt"], "other_endings": ["in the same DFT with TiAlN₂ ending in AlN, TiN at 2.1 Å, which ranks 0.21 J/m² behind: contact potential +0.80 eV and work of separation 1.45 J/m², with a bare work function of 2.59 eV for TiAlN₂ and La–N nearest across (its joined cell's furthest atom, of La, moved 1.47 Å; less sure, for a rearranged joined cell, a rearranged bare slab and an unsettled relaxation)", "another pair of endings ties with the first, in this ranking or in the potential's alone, so its values could have come first"], "bonding": "shortest distance across 2.80 Å (La–N, the film's atom first); contacts within 1.17 times their covalent radii and 0.7 Å of both atoms' shortest: La–N 8.8 per nm² at 2.80–3.13 Å, La–Ti 20.5 per nm² at 2.99–3.55 Å", "structure": {"cell_A": [[2.923, 5.847, 0.0], [-17.54, 11.694, 0.0], [0.0, 0.0, 35.84]], "symbols": "Al N Ti N Al N Ti N Al N Ti N Al N Ti N Al N Ti N Al N Ti N Al N Ti N Al N Ti N Al N Ti N Al N Ti N Al N Ti N Al N Ti N Al N Ti N Al N Ti N Al N Ti N Al N Ti N Al N Ti N Al N Ti N Al N Ti N Al N Ti N Al N Ti N Al N Ti N Al N Ti N Al N Ti N Al N Ti N Al N Ti N Al N Ti N Al N Ti N Al N Ti N Al N Ti N Al N Ti N Al N Ti N Al N Ti N Al N Ti N Al N Ti N Al N Ti N Al N Ti N Al N Ti N Al N Ti N Al N Ti N Al N Ti N Al N Ti N Al N Ti N Al N Ti N Al N Ti N Al N Ti N Al N Ti N Al N Ti N La La La La La La La La La La La La La La La La La La La La La La La La La La La La La La La La La La La La La La La La La La La La", "substrate_atoms": 192, "positions_from_the_learned_potential_A": [[-14.62, 11.7, 7.09], [-13.16, 13.16, 7.01], [-13.16, 13.16, 9.17], [-14.62, 11.69, 9.17], [-14.62, 11.69, 11.25], [-13.16, 13.16, 11.25], [-13.15, 13.15, 13.32], [-14.62, 11.69, 13.32], [-14.63, 11.68, 15.38], [-13.15, 13.15, 15.38], [-13.18, 13.13, 17.37], [-14.63, 11.69, 17.37], [-14.62, 14.62, 7.09], [-13.16, 16.08, 7.01], [-13.16, 16.08, 9.17], [-14.62, 14.62, 9.17], [-14.62, 14.62, 11.25], [-13.16, 16.08, 11.25], [-13.16, 16.07, 13.32], [-14.62, 14.62, 13.32], [-14.64, 14.63, 15.39], [-13.16, 16.07, 15.38], [-13.16, 16.05, 17.43], [-14.62, 14.6, 17.39], [-11.69, 8.77, 7.09], [-10.24, 10.23, 7.01], [-10.23, 10.23, 9.17], [-11.69, 8.77, 9.17], [-11.69, 8.77, 11.25], [-10.23, 10.23, 11.25], [-10.23, 10.23, 13.34], [-11.69, 8.76, 13.33], [-11.68, 8.76, 15.44], [-10.23, 10.23, 15.42], [-10.25, 10.23, 17.54], [-11.71, 8.79, 17.43], [-11.69, 11.7, 7.09], [-10.24, 13.16, 7.01], [-10.23, 13.16, 9.17], [-11.69, 11.69, 9.17], [-11.69, 11.69, 11.25], [-10.23, 13.16, 11.25], [-10.22, 13.15, 13.33], [-11.69, 11.69, 13.33], [-11.67, 11.67, 15.42], [-10.24, 13.15, 15.42], [-10.24, 13.18, 17.55], [-11.72, 11.69, 17.44], [-11.69, 14.62, 7.09], [-13.16, 10.23, 7.01], [-13.16, 10.23, 9.17], [-11.69, 14.62, 9.17], [-11.69, 14.62, 11.25], [-13.16, 10.23, 11.25], [-13.15, 10.22, 13.33], [-11.69, 14.61, 13.32], [-11.68, 14.6, 15.4], [-13.16, 10.22, 15.4], [-13.21, 10.24, 17.45], [-11.73, 14.6, 17.46], [-8.77, 5.85, 7.09], [-7.31, 7.31, 7.01], [-7.31, 7.31, 9.17], [-5.85, 11.69, 9.17], [-8.77, 5.85, 11.25], [-7.31, 7.31, 11.25], [-7.31, 7.31, 13.34], [-5.85, 11.69, 13.33], [-5.86, 11.7, 15.45], [-7.32, 7.31, 15.41], [-7.32, 7.29, 17.51], [-5.85, 11.67, 17.44], [-8.77, 8.77, 7.09], [-7.31, 10.23, 7.01], [-7.31, 10.23, 9.17], [-8.77, 8.77, 9.17], [-8.77, 8.77, 11.25], [-7.31, 10.23, 11.25], [-7.31, 10.23, 13.34], [-8.77, 8.77, 13.33], [-8.78, 8.77, 15.45], [-7.33, 10.24, 15.42], [-7.31, 10.22, 17.51], [-8.77, 8.76, 17.47], [-8.77, 11.7, 7.09], [-10.24, 7.31, 7.01], [-10.23, 7.31, 9.17], [-8.77, 11.69, 9.17], [-8.77, 11.69, 11.25], [-10.23, 7.31, 11.25], [-10.23, 7.31, 13.34], [-8.77, 11.69, 13.33], [-8.77, 11.7, 15.46], [-10.24, 7.31, 15.43], [-10.25, 7.31, 17.59], [-8.79, 11.7, 17.48], [-5.85, 5.85, 7.09], [-4.39, 7.31, 7.01], [-4.39, 7.31, 9.17], [-5.85, 5.85, 9.17], [-5.85, 5.85, 11.25], [-4.39, 7.31, 11.25], [-4.38, 7.31, 13.34], [-5.85, 5.85, 13.33], [-5.84, 5.85, 15.43], [-4.37, 7.31, 15.41], [-4.36, 7.3, 17.5], [-5.83, 5.86, 17.42], [-5.85, 8.77, 7.09], [-4.39, 10.23, 7.01], [-4.39, 10.23, 9.17], [-5.85, 8.77, 9.17], [-5.85, 8.77, 11.25], [-4.39, 10.23, 11.25], [-4.38, 10.23, 13.34], [-5.85, 8.77, 13.33], [-5.84, 8.77, 15.43], [-4.37, 10.23, 15.41], [-4.36, 10.23, 17.5], [-5.84, 8.77, 17.4], [-2.92, 2.93, 7.09], [-1.47, 4.39, 7.01], [-1.46, 4.38, 9.17], [-2.92, 2.92, 9.17], [-2.92, 2.92, 11.25], [-1.46, 4.39, 11.25], [-1.46, 4.39, 13.33], [-2.92, 2.93, 13.33], [-2.91, 2.93, 15.43], [-1.44, 4.39, 15.4], [-1.41, 4.39, 17.5], [-2.9, 2.93, 17.42], [-2.92, 5.85, 7.09], [-1.47, 7.31, 7.01], [-1.46, 7.31, 9.17], [-2.92, 5.85, 9.17], [-2.92, 5.85, 11.25], [-1.46, 7.31, 11.25], [-1.46, 7.31, 13.34], [-2.92, 5.85, 13.32], [-2.91, 5.84, 15.43], [-1.46, 7.31, 15.4], [-1.46, 7.3, 17.52], [-2.9, 5.83, 17.41], [-2.92, 8.77, 7.09], [-4.39, 4.39, 7.01], [-4.39, 4.38, 9.17], [-2.92, 8.77, 9.17], [-2.92, 8.77, 11.25], [-4.39, 4.39, 11.25], [-4.38, 4.38, 13.34], [-2.92, 8.77, 13.32], [-2.91, 8.77, 15.44], [-4.38, 4.38, 15.41], [-4.38, 4.38, 17.51], [-2.91, 8.76, 17.48], [-0.0, 0.0, 7.09], [-16.08, 13.16, 7.01], [-16.08, 13.16, 9.17], [2.92, 5.85, 9.17], [0.0, 0.0, 11.25], [-16.08, 13.16, 11.25], [-16.08, 13.16, 13.32], [0.0, 0.0, 13.31], [-0.01, 0.01, 15.41], [-16.09, 13.16, 15.38], [-16.05, 13.14, 17.44], [-17.51, 11.68, 17.41], [-0.0, 2.93, 7.09], [1.46, 4.39, 7.01], [1.46, 4.38, 9.17], [-0.0, 2.92, 9.17], [0.0, 2.92, 11.25], [1.46, 4.39, 11.25], [1.46, 4.39, 13.32], [0.0, 2.93, 13.31], [0.0, 2.94, 15.42], [1.46, 4.4, 15.39], [1.47, 4.41, 17.52], [0.03, 2.94, 17.44], [-0.0, 5.85, 7.09], [-1.47, 1.46, 7.01], [-1.46, 1.46, 9.17], [-0.0, 5.85, 9.17], [0.0, 5.85, 11.25], [-1.46, 1.46, 11.25], [-1.46, 1.47, 13.33], [0.0, 5.85, 13.32], [0.01, 5.86, 15.43], [-1.44, 1.47, 15.4], [-1.41, 1.48, 17.52], [0.03, 5.88, 17.42], [-14.29, 15.36, 28.83], [-15.25, 13.39, 26.08], [0.01, 4.99, 23.15], [0.57, 2.82, 20.28], [0.06, 1.54, 28.83], [2.03, 5.42, 26.08], [-3.22, 3.08, 23.09], [0.08, 6.48, 20.2], [-3.39, 3.13, 28.83], [-1.43, 7.01, 26.08], [-6.62, 4.75, 23.5], [-3.04, 8.76, 20.35], [-0.2, 5.26, 28.83], [-1.16, 3.29, 26.08], [-3.3, 6.82, 23.28], [-2.78, 5.24, 20.16], [-6.85, 4.73, 28.83], [-4.88, 8.61, 26.08], [-7.4, 12.16, 23.1], [-5.72, 11.0, 20.23], [-3.66, 6.85, 28.83], [-4.62, 4.89, 26.08], [-6.9, 8.43, 22.88], [-5.72, 6.24, 20.22], [-7.38, 12.17, 28.83], [-8.34, 10.2, 26.08], [-10.8, 13.52, 23.03], [-8.82, 11.71, 20.32], [-7.11, 8.45, 28.83], [-8.07, 6.48, 26.08], [-10.55, 9.88, 23.49], [-8.82, 8.73, 20.31], [-10.83, 13.76, 28.83], [-11.79, 11.8, 26.08], [-14.13, 15.0, 23.18], [-11.98, 14.31, 20.25], [-10.57, 10.04, 28.83], [-11.53, 8.07, 26.08], [-14.14, 11.59, 22.59], [-11.85, 9.53, 20.23], [-14.02, 11.64, 28.83], [-12.06, 15.52, 26.08], [0.12, 1.3, 23.46], [-14.4, 17.38, 20.17]], "relaxed_positions_A": [[-14.62, 11.7, 7.09], [-13.16, 13.16, 7.01], [-13.16, 13.16, 9.17], [-14.62, 11.69, 9.17], [-14.62, 11.69, 11.25], [-13.16, 13.16, 11.25], [-13.15, 13.15, 13.33], [-14.62, 11.69, 13.32], [-14.63, 11.68, 15.4], [-13.15, 13.15, 15.38], [-13.19, 13.14, 17.41], [-14.63, 11.69, 17.38], [-14.62, 14.62, 7.09], [-13.16, 16.08, 7.01], [-13.16, 16.08, 9.17], [-14.62, 14.62, 9.17], [-14.62, 14.62, 11.25], [-13.16, 16.08, 11.25], [-13.16, 16.07, 13.33], [-14.62, 14.62, 13.32], [-14.64, 14.63, 15.41], [-13.16, 16.06, 15.38], [-13.15, 16.04, 17.48], [-14.62, 14.61, 17.4], [-11.69, 8.77, 7.09], [-10.24, 10.23, 7.01], [-10.23, 10.23, 9.17], [-11.69, 8.77, 9.17], [-11.69, 8.77, 11.25], [-10.23, 10.23, 11.25], [-10.22, 10.22, 13.35], [-11.69, 8.76, 13.33], [-11.69, 8.75, 15.49], [-10.23, 10.22, 15.44], [-10.25, 10.21, 17.61], [-11.74, 8.77, 17.48], [-11.69, 11.7, 7.09], [-10.24, 13.16, 7.01], [-10.23, 13.16, 9.17], [-11.69, 11.69, 9.17], [-11.69, 11.69, 11.25], [-10.23, 13.16, 11.25], [-10.22, 13.14, 13.34], [-11.69, 11.68, 13.33], [-11.68, 11.66, 15.45], [-10.24, 13.14, 15.43], [-10.27, 13.14, 17.61], [-11.74, 11.67, 17.49], [-11.69, 14.62, 7.09], [-13.16, 10.23, 7.01], [-13.16, 10.23, 9.17], [-11.69, 14.62, 9.17], [-11.69, 14.62, 11.25], [-13.16, 10.23, 11.25], [-13.15, 10.22, 13.34], [-11.69, 14.61, 13.32], [-11.68, 14.59, 15.42], [-13.16, 10.21, 15.41], [-13.22, 10.23, 17.52], [-11.73, 14.58, 17.45], [-8.77, 5.85, 7.09], [-7.31, 7.31, 7.01], [-7.31, 7.31, 9.17], [-5.85, 11.69, 9.17], [-8.77, 5.85, 11.25], [-7.31, 7.31, 11.25], [-7.31, 7.3, 13.36], [-5.85, 11.69, 13.35], [-5.85, 11.69, 15.5], [-7.31, 7.3, 15.45], [-7.31, 7.31, 17.62], [-5.85, 11.67, 17.49], [-8.77, 8.77, 7.09], [-7.31, 10.23, 7.01], [-7.31, 10.23, 9.17], [-8.77, 8.77, 9.17], [-8.77, 8.77, 11.25], [-7.31, 10.23, 11.25], [-7.31, 10.23, 13.36], [-8.77, 8.76, 13.34], [-8.78, 8.75, 15.5], [-7.33, 10.23, 15.45], [-7.34, 10.22, 17.6], [-8.79, 8.74, 17.52], [-8.77, 11.7, 7.09], [-10.24, 7.31, 7.01], [-10.23, 7.31, 9.17], [-8.77, 11.69, 9.17], [-8.77, 11.69, 11.25], [-10.23, 7.31, 11.25], [-10.23, 7.3, 13.35], [-8.77, 11.69, 13.33], [-8.77, 11.69, 15.5], [-10.24, 7.3, 15.45], [-10.27, 7.29, 17.66], [-8.81, 11.68, 17.54], [-5.85, 5.85, 7.09], [-4.39, 7.31, 7.01], [-4.39, 7.31, 9.17], [-5.85, 5.85, 9.17], [-5.85, 5.85, 11.25], [-4.39, 7.31, 11.25], [-4.38, 7.31, 13.36], [-5.84, 5.85, 13.34], [-5.83, 5.86, 15.5], [-4.37, 7.31, 15.45], [-4.35, 7.32, 17.64], [-5.83, 5.87, 17.51], [-5.85, 8.77, 7.09], [-4.39, 10.23, 7.01], [-4.39, 10.23, 9.17], [-5.85, 8.77, 9.17], [-5.85, 8.77, 11.25], [-4.39, 10.23, 11.25], [-4.38, 10.23, 13.36], [-5.85, 8.77, 13.35], [-5.84, 8.77, 15.5], [-4.37, 10.23, 15.44], [-4.35, 10.23, 17.59], [-5.85, 8.78, 17.49], [-2.92, 2.93, 7.09], [-1.47, 4.39, 7.01], [-1.46, 4.38, 9.17], [-2.92, 2.92, 9.17], [-2.92, 2.92, 11.25], [-1.46, 4.39, 11.25], [-1.46, 4.39, 13.35], [-2.92, 2.93, 13.35], [-2.9, 2.93, 15.47], [-1.43, 4.4, 15.44], [-1.39, 4.39, 17.61], [-2.89, 2.93, 17.43], [-2.92, 5.85, 7.09], [-1.47, 7.31, 7.01], [-1.46, 7.31, 9.17], [-2.92, 5.85, 9.17], [-2.92, 5.85, 11.25], [-1.46, 7.31, 11.25], [-1.46, 7.31, 13.35], [-2.92, 5.85, 13.34], [-2.91, 5.84, 15.49], [-1.45, 7.3, 15.44], [-1.43, 7.32, 17.6], [-2.88, 5.83, 17.49], [-2.92, 8.77, 7.09], [-4.39, 4.39, 7.01], [-4.39, 4.38, 9.17], [-2.92, 8.77, 9.17], [-2.92, 8.77, 11.25], [-4.39, 4.39, 11.25], [-4.39, 4.39, 13.36], [-2.92, 8.77, 13.34], [-2.91, 8.77, 15.49], [-4.39, 4.4, 15.44], [-4.35, 4.39, 17.6], [-2.89, 8.77, 17.53], [-0.0, 0.0, 7.09], [-16.08, 13.16, 7.01], [-16.08, 13.16, 9.17], [2.92, 5.85, 9.17], [0.0, 0.0, 11.25], [-16.08, 13.16, 11.25], [-16.09, 13.16, 13.33], [-0.0, 0.0, 13.32], [-0.0, 0.01, 15.45], [-16.09, 13.16, 15.4], [-16.03, 13.17, 17.53], [-17.48, 11.68, 17.43], [-0.0, 2.93, 7.09], [1.46, 4.39, 7.01], [1.46, 4.38, 9.17], [-0.0, 2.92, 9.17], [0.0, 2.92, 11.25], [1.46, 4.39, 11.25], [1.46, 4.4, 13.34], [-0.0, 2.93, 13.32], [0.01, 2.94, 15.47], [1.46, 4.4, 15.42], [1.52, 4.41, 17.6], [0.05, 2.94, 17.5], [-0.0, 5.85, 7.09], [-1.47, 1.46, 7.01], [-1.46, 1.46, 9.17], [-0.0, 5.85, 9.17], [0.0, 5.85, 11.25], [-1.46, 1.46, 11.25], [-1.46, 1.47, 13.34], [0.0, 5.86, 13.33], [0.02, 5.86, 15.49], [-1.44, 1.47, 15.43], [-1.39, 1.48, 17.6], [0.06, 5.88, 17.51], [-14.99, 16.46, 29.1], [-15.95, 14.49, 26.35], [-0.22, 4.9, 23.41], [0.34, 2.94, 20.31], [-0.64, 2.64, 29.1], [1.33, 6.52, 26.35], [-3.28, 2.73, 23.32], [0.32, 6.4, 20.24], [-4.09, 4.23, 29.1], [-2.13, 8.11, 26.35], [-6.85, 4.52, 23.38], [-2.82, 8.69, 20.32], [-0.9, 6.36, 29.1], [-1.86, 4.39, 26.35], [-3.73, 6.52, 23.4], [-2.71, 5.22, 20.24], [-7.55, 5.83, 29.1], [-5.58, 9.71, 26.35], [-7.29, 11.89, 23.28], [-5.82, 10.35, 20.2], [-4.36, 7.95, 29.1], [-5.32, 5.99, 26.35], [-6.89, 8.16, 23.35], [-5.75, 6.21, 20.29], [-8.08, 13.27, 29.1], [-9.04, 11.3, 26.35], [-10.72, 13.49, 23.27], [-9.0, 11.81, 20.33], [-7.81, 9.55, 29.1], [-8.77, 7.58, 26.35], [-10.55, 9.82, 23.37], [-8.84, 8.41, 20.32], [-11.53, 14.86, 29.1], [-12.49, 12.9, 26.35], [-14.37, 15.0, 23.18], [-12.39, 13.89, 20.19], [-11.27, 11.14, 29.1], [-12.23, 9.18, 26.35], [-13.99, 11.33, 22.99], [-11.97, 9.45, 20.2], [-14.72, 12.74, 29.1], [-12.76, 16.62, 26.35], [-0.02, 1.17, 23.38], [-13.89, 17.29, 20.16]], "largest_force_eV_per_A": 0.374}, "notes_on_the_results": {"warnings": ["The joined cell has rearranged, moving an atom of La in La by 1.2 Å, and another search could end elsewhere.", "Alone, the slab of La has rearranged, moving an atom of La by 1.8 Å. Its bare levels are that slab's, and the work is measured against it.", "In the joined cell, through much of the slab of La, some distances between neighbours have changed by about 0.5 Å beyond any strain, so it may no longer have the structure that is named.", "Relaxation hadn't settled in the joined cell (0.37 eV/Å)."]}, "run_times": ["structure search with the learned potential PET-MAD and D3 (236 atoms): 533 s on 16 vCPUs (AMD EPYC).", "r²SCAN+rVV10 relaxation of a slab in our DFT code, 5 runs (192 to 236 atoms): 455 to 3,863 s each on 16 vCPUs (Intel Xeon).", "r²SCAN+rVV10 single point of a slab in our DFT code, 2 runs (236 atoms): 310 to 416 s each on 60 vCPUs (Intel Xeon).", "r²SCAN+rVV10 single point of a slab in our DFT code, 2 runs (192 atoms): 339 to 369 s each on 16 vCPUs (Intel Xeon).", "r²SCAN+rVV10 relaxation of a slab in our DFT code (44 atoms): 1,815 s on 16 vCPUs (Intel Xeon).", "r²SCAN+rVV10 single point of a slab in our DFT code (44 atoms): 464 s on 16 vCPUs (Intel Xeon).", "r²SCAN+rVV10 relaxation of a slab in our DFT code, 3 runs (236 atoms): 3,705 to 5,162 s each on 16 vCPUs (AMD EPYC, Intel Xeon)."]}